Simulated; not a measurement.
{"formula": "Li3Mg3In2", "space_group": "R3m", "property": "electric field gradients and quadrupole couplings", "method": {"name": "r²SCAN", "program": "dft", "known_error": "In our tests on 74 crystals, 83 quadrupole couplings of various elements lay typically 10% from the measured ones, and within 25% four times in five, though small ones can be far off."}, "notes": ["The gradients are for atoms at rest. Vzz is the tensor's principal value of largest size. A coupling is the size of eQVzz/h, for the isotope's tabulated quadrupole moment Q (Stone, IAEA, INDC(NDS)-0833, 2021). A site's number counts its element's sites in the structure's order.", "Spin–orbit coupling is left out, which can move the gradients at and beside In. In our tests it moved some heavy elements' by next to nothing, and Bi's in Bi₂Se₃ by over half."], "caution": "Some of these results are doubtful; see the notes after them.", "values": {"sites": {"Li1": {"Vzz_1e21_V_per_m2": 0.0}, "Li2": {"Vzz_1e21_V_per_m2": 0.0}, "Li3": {"Vzz_1e21_V_per_m2": 0.0}, "Mg1": {"Vzz_1e21_V_per_m2": 0.1, "asymmetry": 0.0, "isotope": "25Mg", "quadrupole_coupling_size_MHz": 0.49, "highest_NQR_line_MHz": 0.147}, "Mg2": {"Vzz_1e21_V_per_m2": -0.08, "asymmetry": 0.0, "isotope": "25Mg", "quadrupole_coupling_size_MHz": 0.383, "highest_NQR_line_MHz": 0.115}, "Mg3": {"Vzz_1e21_V_per_m2": -0.05, "asymmetry": 0.0, "isotope": "25Mg", "quadrupole_coupling_size_MHz": 0.257, "highest_NQR_line_MHz": 0.077}, "In1": {"Vzz_1e21_V_per_m2": 0.28, "asymmetry": 0.0, "Vzz_axis": "along c (along its bonds to Li and Mg)", "isotope": "115In", "quadrupole_coupling_size_MHz": 5.19, "highest_NQR_line_MHz": 0.864}, "In2": {"Vzz_1e21_V_per_m2": -0.44, "asymmetry": 0.0, "Vzz_axis": "along c (towards a neighbouring Mg)", "isotope": "115In", "quadrupole_coupling_size_MHz": 8.16, "highest_NQR_line_MHz": 1.36}}}, "structure": {"cell": {"a": 4.835, "c": 23.731}, "sites": [["Li", "3a", 0, 0, 0], ["Li", "3a", 0, 0, 0.1205], ["Li", "3a", 0, 0, 0.4925], ["Mg", "3a", 0, 0, 0.3705], ["Mg", "3a", 0, 0, 0.6216], ["Mg", "3a", 0, 0, 0.8704], ["In", "3a", 0, 0, 0.2439], ["In", "3a", 0, 0, 0.7469]], "relaxed_in": "r²SCAN", "starting_structure": "a guess, made by putting other elements into another crystal's structure, and relaxing or resizing it with learned potentials"}, "ground_state": {"method": "r²SCAN", "program": "dft", "energy_above_hull_meV_per_atom": 0, "magnetic_order": "none"}, "notes_on_the_results": {"notes": ["At In1, a coarser mesh of k-points changes the gradient by 22%.", "At In2, a coarser mesh of k-points changes the gradient by 23%.", "By Löwdin's projections, In1's p orbital along the axis of Vzz holds 1.29 electrons, and the two across it 1.31 each on average; In2's p orbital along the axis of Vzz holds 1.28 electrons, and the two across it 1.26 each on average. These counts move charge from anions to cations, so they compare only between sites with like neighbours, and to about 0.03 electron. In our tests an imbalance of under 0.2 electron followed the gradient poorly.", "At Li1, Li2 and Li3, Vzz is under 0.005 in size, and is counted as zero.", "At Mg1, Mg2 and Mg3, a coarser mesh of k-points may change the gradient by up to a quarter, or by 0.04 × 10²¹ V/m² where it is small.", "The remaining notes are on the crystal's structure and ground state.", "Learned potentials relaxed some other structures of this formula and put them higher, and DFT didn't calculate them, so one may still be lower."]}, "run_times": {"this_property": ["r²SCAN single point with electric field gradients, 2 runs (8 atoms): 8 s (1,323 k-points) and 11 s (2,916 k-points) on 16 vCPUs (Intel Xeon).", "r²SCAN single point (8 atoms, 500 k-points): 16 s on 4 vCPUs (Intel Xeon).", "Together these used 6.1 vCPU-minutes."]}}